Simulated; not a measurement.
{"formula": "LiPm2IrO6", "space_group": "P2_1/c", "property": "effective masses", "method": {"name": "r²SCAN without spin–orbit coupling or phonons, as the bare bands' conductivity masses, averaged over each edge's carriers at 300 K", "program": "Our DFT code and BoltzTraP2 26.3.1"}, "notes": ["A carrier's mass is the harmonic mean over directions.", "The distance to the next band is the least at one k-point, among the states within 0.1 eV of the edge.", "Spin–orbit coupling on its heavy atoms can change the masses markedly.", "Real 4f levels, which are left out, can lie within the gap, and then take the place of a band edge.", "The moments are held in their order, which a real crystal may have lost at 300 K. Another order, even of nearly the same energy, can halve or double a heavy mass.", "Values are capped at 50 mₑ. A heavier mass is only rough, and the interpolation's noise can make it far too light.", "The remaining notes are on the crystal's structure and ground state.", "Pm is calculated as trivalent, with its 4f electrons held in the core, so their moment and levels are left out. Its PAW file is pslibrary's, regenerated with an added f projector that was set by agreement with VASP.", "The ground state's values with spin–orbit coupling are our DFT code's without it, plus the changes that VASP finds in r²SCAN, since our DFT code can't add it with our PAW files that hold 4f electrons in the core.", "The magnetic orders were compared without spin–orbit coupling, which is strong on Ir, and can change which is lowest.", "r²SCAN can choose the wrong magnetic order, or give one to a crystal that really has none."], "caution": "Some of these results are doubtful; see the notes after them.", "values": {"electron_mass_mₑ": 5.0, "electron_masses_by_direction_mₑ": {"at 13° from the normal to the ab plane": 2.6, "at 13° from a": 6.6, "along b": 15}, "electron_density_of_states_mass_mₑ": 4.0, "effective_density_of_conduction_states_at_300_K_per_cm3": 2e+20, "distance_to_the_next_conduction_band_of_its_spin_eV": 0.0, "hole_mass_mₑ": 11, "hole_masses_by_direction_mₑ": {"at 17° from a": 4.9, "at 17° from the normal to the ab plane": 17, "along b": "over 50"}, "hole_density_of_states_mass_mₑ": 10, "effective_density_of_valence_states_at_300_K_per_cm3": 8.2e+20, "distance_to_the_next_valence_band_of_its_spin_eV": 0.0}, "structure": {"cell": {"a": 5.365, "b": 5.728, "c": 9.272, "beta": 123.45}, "sites": [["Li", "2a", 0, 0, 0], ["Pm", "4e", 0.2281, 0.073, 0.7455], ["Ir", "2d", 0.5, 0, 0.5], ["O", "4e", 0.1475, 0.1883, 0.4497], ["O", "4e", 0.2754, 0.7146, 0.45], ["O", "4e", 0.347, 0.0293, 0.2507]], "relaxed_in": "r²SCAN", "starting_structure": "a calculated one from the Alexandria database"}, "ground_state": {"method": "r²SCAN", "program": "our DFT code", "energy_above_hull_meV_per_atom": 0, "magnetic_order_without_4f_moments": "antiferromagnetic"}, "notes_on_the_results": {"notes": ["Holes: 4.91 mₑ at 17° from a, 17.4 at 17° from the normal to the ab plane and 87 along b, with a harmonic mean of 11.0. Their density-of-states mass, with all bands and valleys, is 10.2 mₑ. At the edge's own wavevector, the next band of its spin lies 0.10 eV lower. Among the states within 0.1 eV of the edge, that vertical distance falls to zero.", "The gap of these bands, 0.33 eV, is well under HSE06's, 1.53, but HSE06 can overstate the gaps of such compounds, so either may be the nearer.", "The real crystal may be a metal, without these band edges.", "The magnetic cell is twice as large as the crystal's primitive cell. That folds the bands, so the next band can be the same one, brought from another wavevector.", "The remaining notes are on the crystal's structure and ground state.", "The ground state's band edges weren't searched for again with spin–orbit coupling, so its gap with that may be too wide.", "Without a U, the gap in r²SCAN of a compound with moments on an open d shell can be several times too narrow.", "By the formula's charges, its Ir has four 5d electrons, and in an octahedron spin–orbit coupling usually leaves such an ion with no moment (J = 0). So the real crystal may well have no moments on Ir, and no order of them. In our tests K₂OsBr₆ and Ba₂YIrO₆ kept their moments even with the coupling, though both are really non-magnetic (Warzanowski et al., doi:10.1103/PhysRevB.108.125120, 2023; and Hammerath et al., arXiv:1707.06027, 2017)."], "on_the_method": {"known_error": "We have no test on magnets or on bands as narrow as its electrons' and holes', whose masses depend strongly on the functional, and whose real carriers often hop as small polarons."}}, "run_times": {"this_property": ["Our DFT code, r²SCAN single point with band energies, 5 runs (40 atoms, 96 k-points, spin-polarised): from 52 s (bands at 42 k-points) to 13 min (bands at 320 k-points) on 16 vCPUs, summing to 22 min.", "BoltzTraP2, band interpolation and Boltzmann transport (40 atoms, 16 bands, 328 irreducible k-points): 7 s on 4 vCPUs (AMD EPYC).", "Together these used 5.8 vCPU-hours."]}}